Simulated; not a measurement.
{"formula": "ZnVTeO6", "space_group": "C2/c", "property": "band gap", "method": {"name": "HSE06, without phonons or spin–orbit coupling, but for the values that name the coupling", "program": "dft", "known_error": "In our tests on seven magnetic oxides of Ti or V, HSE06's gap was 0.9 to 2.2 eV wider than the measured one."}, "notes": ["The least direct gap is taken within one spin.", "HSE06's band edges were sought on its k-mesh, at points where the ground state's bands lie at or near their edges, and where its own levels pointed to a narrower gap. So a place that symmetry doesn't fix is usually taken from those bands, and is only rough.", "Excitations within a partly filled d shell can absorb light far below this gap.", "That is with the moments along c, and is only an estimate, since a magnet's band edges may be other states in the two methods.", "Coordinates of k are in the reciprocal axes of the conventional cell.", "The remaining notes are on the crystal's structure and ground state.", "r²SCAN can choose the wrong magnetic order, or give one to a crystal that really has none."], "caution": "The crystal's structure or ground state is in some doubt; see the notes after the results.", "structure": {"cell": {"a": 4.942, "b": 8.933, "c": 8.965, "beta": 90.82}, "sites": [["Zn", "4a", 0, 0, 0], ["V", "4e", 0, 0.3339, 0.25], ["Te", "4e", 0, 0.6566, 0.25], ["O", "8f", 0.145, 0.492, 0.1342], ["O", "8f", 0.1772, 0.1669, 0.1314], ["O", "8f", 0.1828, 0.1892, 0.6363]], "relaxed_in": "r²SCAN", "starting_structure": "a calculated one from the Alexandria database"}, "values": {"band_gap_eV": 2.75, "gap_type": "indirect", "valence_top_at": "near k = (0.2, 1, 0)", "conduction_bottom_at": "Γ", "least_direct_gap_eV": 2.9, "least_direct_gap_at": "near k = (0, 0.58, 0)", "band_gap_with_spin_orbit_eV": 2.75, "sizes_of_the_largest_moments_within_atomic_spheres_μB": {"V": 0.79}}, "ground_state": {"method": "r²SCAN", "program": "dft", "energy_above_hull_meV_per_atom": 87, "band_gap_eV": 0.77, "band_gap_with_spin_orbit_eV": 0.77, "magnetic_order": "ferromagnetic", "kind_of_order_is_decided_in_this_method": false}, "notes_on_the_results": {"notes": ["Both edges belong to the majority spin.", "Spin–orbit coupling doesn't change the gap in r²SCAN on this structure, and so is taken not to change HSE06's.", "The remaining notes are on the crystal's structure and ground state.", "The crystal's relaxation began in space group P-31c with 18 atoms in the primitive cell, and didn't keep that symmetry.", "The magnetic order is undecided, since the lowest states are too close to rank with confidence.", "The gap depends on the order: in r²SCAN and on the same k-points, another state, with opposed spins and no net moment, has a gap that is 0.06 eV wider."]}, "run_times": {"this_property": ["HSE06 single point with band energies (18 atoms, 45 k-points, bands at 12 k-points, spin-polarised): 56 s on 16 vCPUs (AMD EPYC)."]}}